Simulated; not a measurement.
{"formula": "Li2NiPdH6", "space_group": "Fm-3m", "property": "relaxed structure and formation energy", "method": {"name": "r²SCAN", "program": "dft", "known_error": "On compounds other than oxides and halides in our tests, it missed measured formation enthalpies by 0.06 eV per atom and volumes by 1.6% on average. Its competing phases and elements may have used any of our builds. Put on one zero, their energies agreed within 0.13 meV per atom in nine of ten, but about one magnetic run in fifty ended in another state."}, "notes": ["A learned potential took the relaxation's first steps, and DFT finished it. No distortion of lower symmetry was looked for, except any that an order of spins or orbitals brings, so the crystal may be unstable against one.", "The hull is built from a list of measured and predicted phases of these elements, in the same method. Most of those were relaxed by a learned potential and then loosely by DFT, which in a few left the potential's cell as it was.", "In our tests the cohesive energies of 22 transition metals missed by 0.4 eV per atom on average, and a compound carries its elements' errors in proportion.", "The states at the Fermi level are averaged over about 0.1 eV.", "The formation energy leaves out zero-point energy, which matters with so much hydrogen.", "Our list of phases has no other structure of this formula, so none was compared."], "structure": {"cell": {"a": 6.702}, "sites": [["Li", "8c", 0.25, 0.25, 0.25], ["Ni", "4a", 0, 0, 0], ["Pd", "4b", 0.5, 0.5, 0.5], ["H", "24e", 0.2372, 0, 0]], "relaxed_in": "r²SCAN", "before_relaxation": {"source": "a calculated one from the Open Quantum Materials Database", "space_group": "R-3", "cell": {"a": 4.719, "c": 11.626}, "sites": [["Li", "6c", 0, 0, 0.2503], ["Ni", "3a", 0, 0, 0], ["Pd", "3b", 0, 0, 0.5], ["H", "18f", 0.0145, 0.4901, 0.7457]]}}, "values": {"formation_energy_eV_per_atom": -0.293, "energy_above_hull_meV_per_atom": 7, "cohesive_energy_eV_per_atom": 2.89, "band_gap_eV": 0.0, "states_at_fermi_level_per_eV_per_atom": 0.12, "unenhanced_sommerfeld_coefficient_mJ_per_K2_per_mol_of_atoms": 0.28, "density_g_per_cm3": 4.08, "volume_Å3_per_atom": 7.53, "magnetic_order": "none", "dimensions_of_bonding": 3, "is_polar": false, "nearest_neighbours_Å": {"Ni–H": 1.59, "Pd–H": 1.76, "Li–H": 2.37}, "neighbours": {"Li": "12 H at 2.37 Å [LiH₁₂ cuboctahedron]", "Ni": "6 H at 1.59 Å [NiH₆ octahedron]", "Pd": "6 H at 1.76 Å [PdH₆ octahedron]", "H": "1 Ni at 1.59 Å, 1 Pd at 1.76 Å and 4 Li at 2.37 Å"}, "shortest_distances_of_other_pairs_Å": {"Li–Ni": 2.9, "Li–Pd": 2.9, "Li–Li": 3.35, "Ni–Pd": 3.35}, "lowest_mixture_of_other_formulas": [{"formula": "LiNiH3", "space_group": "Pm-3m", "share_of_atoms": 0.5, "formation_energy_eV_per_atom": -0.287, "structure_is_from": "OQMD"}, {"formula": "LiPdH2", "space_group": "I4_1/amd", "share_of_atoms": 0.4, "formation_energy_eV_per_atom": -0.39, "structure_is_from": "OQMD"}, {"formula": "H2", "share_of_atoms": 0.1}], "energy_above_that_mixture_meV_per_atom": 7}, "notes_on_the_results": {"notes": ["The crystal's relaxation began in space group R-3 with 10 atoms in the primitive cell, and ended within 0.03 Å of the higher symmetry of space group Fm-3m.", "Through its 12 H, Li shares faces with 6 Li, 4 Ni and 4 Pd, and corners with 12 Li. Through its 6 H, Ni shares faces with 8 Li, and corners with 6 Pd. Through its 6 H, Pd shares faces with 8 Li, and corners with 6 Ni.", "The formation energy is relative to bcc Li, ferromagnetic fcc Ni, fcc Pd (ferromagnetic in r²SCAN, unlike the real metal; the moments lower that metal by about 10 meV per Pd atom) and H₂ molecules.", "No moments survive from a start with parallel spins. The first, coarse run had moments, which died in the relaxation.", "Its electrons could fill whole bands, but these overlap the next by at least 1.06 eV."]}, "run_times": {"relaxation_and_ground_state": ["The learned potential PET-OMat, first guess at the structure, which DFT may not use (10 atoms): 9 s on 4 vCPUs (AMD EPYC).", "r²SCAN single point, 3 runs (10 atoms): from 7 s (5×5×5 k-mesh, spin-polarised) to 12 s (432 k-points, spin-polarised, light settings) on 4 vCPUs (Intel Xeon), summing to 26 s.", "r²SCAN relaxation, 3 runs (10 atoms): from 12 s (11×11×11 k-mesh, 2 steps) to 17 s (8×8×8 k-mesh, spin-polarised, 7 steps) on 16 vCPUs (Intel Xeon), summing to 42 s.", "r²SCAN single point with band energies (10 atoms, 9×9×9 k-mesh, bands at 464 k-points): 14 s on 16 vCPUs (Intel Xeon).", "Together these used 17 vCPU-minutes."]}}